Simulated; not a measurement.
{"material": "monolayer PbI₂ on CoSi₂(110)", "family": "contacts to monolayer semiconductors", "design": {"channel": "PbI2", "contact": "CoSi2", "face": "(110)"}, "system": "monolayer PbI₂ on CoSi₂(110)", "channel": "PbI₂", "contact": "CoSi₂", "contact_structure": "fluorite", "contact_face": "(110)", "method": "One unstrained sheet on a slab of the contact, relaxed in r²SCAN+rVV10 by our DFT code, with 0.1 eV of Gaussian smearing, from a structure that the learned potential PET-MAD had chosen and relaxed. The Fermi level and the electrostatic potential are from r²SCAN+rVV10 single points in our DFT code. The work of separation is from r²SCAN+rVV10 single points on the whole and its two parts, in our DFT code. The free sheet's HSE06 band edges, from our DFT code, with spin–orbit shifts from HSE06 runs with and without the coupling in our DFT code, are placed by the electrostatic potential at the sheet's innermost atoms. The values are the cells' weighted mean. The check against measurements used spin–orbit shifts from r²SCAN+rVV10 in VASP, and wasn't repeated with the shifts that are used here.", "check_against_measurements": {"summary": "Against published spectra of 18 monolayers on clean conductors (such as those of Bruix et al.), hole barriers were 0.20 eV off (root mean square, and 0.64 at worst), and the change from one channel to another 0.13 eV off, while three monolayer transistors' electron barriers (Xing et al. and Liu et al.) were 0.16 to 0.63 eV under the calculated ones. The change from one contact to another is much less sure: in those spectra it was 0.23 eV off, no better than predicting no change (0.20), and in devices, mostly of thicker flakes that were calculated as one sheet, it was 0.34 eV off against 0.42, a gain that rests on one laboratory's series, with only 5 of 14 large calculated changes measured at half their size or more. One more measured contact gave no result, as its relaxation didn't settle. A later comparison, with one spectrum each of MoSSe, WSSe, PtTe₂, phosphorene, arsenene and PbI₂ (such as that of Sakano et al.), was worse: their hole barriers were 0.38 eV off (0.73 for phosphorene), and a change of channel 0.41 eV, against 0.73 for predicting none. Beyond those, only the dichalcogenides of Mo and W, PtSe₂, InSe and GaSe were compared. The other properties, the metallic compounds and most of the other contacts weren't.", "properties": {"electron barrier": {"bar": "missed, with an error of 0.23 eV in a change of contact in spectra, against 0.20 for predicting no change, though it met the bar in devices and, over all the spectra, for a change of channel", "least_change_taken_as_resolved": "0.45 eV"}, "hole barrier": {"bar": "missed, with an error of 0.23 eV in a change of contact in spectra, against 0.20 for predicting no change, though it met the bar in devices and, over all the spectra, for a change of channel", "least_change_taken_as_resolved": "0.45 eV"}}, "failed": {"a barrier's change between two contacts, against spectra": "an error in a change of 0.23 eV, against a bar of 0.40 and 0.20 for predicting no change, though it beat that against devices"}}, "limits": "This is an ideal, clean and static contact to an undoped sheet, unlike a metal that is evaporated straight onto one. The free sheet's edges are moved rigidly, which leaves out the contact's screening of the gap and the mixing of their states. Barriers read from transistors can be far lower. Only pure Fe, Co and Ni have spin, and no charge density wave is looked for, though a contact's free top layer can relax into one. The sheet can shift one thin slab's work function by up to about 0.3 eV.", "definitions": "The electron barrier is the sheet's conduction edge less the Fermi level, and the hole barrier the Fermi level less its valence edge. The spacing is between the two facing planes of atoms. The work of separation parts the two without letting either relax.", "free_sheet": {"structure": "1T", "lattice_A": [4.556, 4.556], "ionisation_energy_eV": 6.732, "electron_affinity_eV": 4.278}, "values": {"electron_barrier_eV": 0.394, "hole_barrier_eV": 2.06, "work_function_of_slab_underside_eV": 4.976, "vacuum_level_change_on_adding_sheet_eV": -0.322, "rigid_work_of_separation_J_per_m2": 0.254, "spacing_between_outer_planes_A": 3.494}, "cells": [{"contact_thickness": "5 planes", "contact_strains": [0.0373, -0.0332], "area_A2": 179.74, "weight": 0.5, "values": {"electron_barrier_eV": 0.416, "hole_barrier_eV": 2.038, "work_function_of_slab_underside_eV": 4.991, "vacuum_level_change_on_adding_sheet_eV": -0.315, "rigid_work_of_separation_J_per_m2": 0.251, "spacing_between_outer_planes_A": 3.498}, "largest_force_eV_per_A": 0.022, "structure_from_learned_potential": {"cell_A": [[-2.278, 11.836, 0.0], [-13.667, -7.891, 0.0], [0.0, 0.0, 28.746]], "symbols": ["I", "Pb", "I", "I", "Pb", "I", "I", "Pb", "I", "I", "Pb", "I", "I", "Pb", "I", "I", "Pb", "I", "I", "Pb", "I", "I", "Pb", "I", "I", "Pb", "I", "I", "Pb", "I", "Si", "Si", "Si", "Si", "Si", "Si", "Si", "Si", "Si", "Co", "Co", "Co", "Co", "Co", "Co", "Co", "Co", "Co", "Si", "Si", "Si", "Si", "Si", "Si", "Si", "Si", "Si", "Si", "Si", "Si", "Si", "Si", "Si", "Si", "Si", "Si", "Co", "Co", "Co", "Co", "Co", "Co", "Co", "Co", "Co", "Si", "Si", "Si", "Si", "Si", "Si", "Si", "Si", "Si", "Si", "Si", "Si", "Si", "Si", "Si", "Si", "Si", "Si", "Co", "Co", "Co", "Co", "Co", "Co", "Co", "Co", "Co", "Si", "Si", "Si", "Si", "Si", "Si", "Si", "Si", "Si", "Si", "Si", "Si", "Si", "Si", "Si", "Si", "Si", "Si", "Co", "Co", "Co", "Co", "Co", "Co", "Co", "Co", "Co", "Si", "Si", "Si", "Si", "Si", "Si", "Si", "Si", "Si", "Si", "Si", "Si", "Si", "Si", "Si", "Si", "Si", "Si", "Co", "Co", "Co", "Co", "Co", "Co", "Co", "Co", "Co", "Si", "Si", "Si", "Si", "Si", "Si", "Si", "Si", "Si"], "positions_A": [[-25.718, -4.621, 21.38], [-25.714, -2.057, 19.416], [-23.269, -3.534, 17.554], [-27.869, -0.818, 21.448], [-28.069, 1.902, 19.67], [-25.926, 0.679, 17.557], [-21.269, -4.82, 21.626], [-21.201, -2.202, 19.71], [-18.846, -3.521, 17.94], [-23.537, -0.83, 21.478], [-23.499, 1.777, 19.557], [-21.205, 0.307, 17.689], [-25.706, 3.142, 21.484], [-25.717, 5.764, 19.584], [-23.348, 4.431, 17.768], [-19.019, -0.872, 21.712], [-18.995, 1.733, 19.781], [-16.712, 0.407, 17.95], [-21.338, 2.998, 21.616], [-21.198, 5.703, 19.84], [-18.924, 4.379, 17.942], [-14.32, -0.646, 21.608], [-14.408, 1.903, 19.639], [-12.172, 0.587, 17.749], [-16.713, 3.093, 21.61], [-16.655, 5.772, 19.763], [-14.429, 4.638, 17.651], [-18.888, 7.01, 21.746], [-18.942, 9.685, 19.911], [-16.724, 8.419, 17.905], [-3.273, 8.372, 14.387], [-9.662, 6.21, 14.426], [-4.28, 4.859, 14.394], [-10.662, 2.653, 14.412], [-5.299, 1.349, 14.41], [-0.002, 0.018, 14.382], [-11.611, -0.862, 14.384], [-6.376, -2.128, 14.43], [-12.627, -4.369, 14.396], [-8.806, 4.075, 14.498], [-15.11, 1.872, 14.442], [-9.806, 0.551, 14.434], [-2.465, 6.254, 14.434], [-10.804, -2.976, 14.493], [-7.785, 7.584, 14.498], [-3.481, 2.741, 14.434], [-11.828, -6.489, 14.495], [-4.504, -0.772, 14.444], [-9.952, -5.114, 14.429], [-2.682, 0.629, 14.38], [-13.242, 3.224, 14.422], [-5.941, 8.97, 14.391], [-14.32, -0.244, 14.404], [-8.952, -1.552, 14.412], [-6.974, 5.465, 14.402], [-1.68, 4.136, 14.386], [-8.0, 1.96, 14.386], [-3.164, -1.096, 12.606], [-9.491, -3.288, 12.606], [-6.454, 7.233, 12.606], [-12.781, 5.041, 12.606], [-7.466, 3.726, 12.606], [-2.151, 2.411, 12.606], [-13.794, 1.534, 12.606], [-8.479, 0.219, 12.606], [-1.139, 5.918, 12.606], [-10.946, 6.466, 12.57], [-1.329, 0.329, 12.57], [-11.959, 2.959, 12.57], [-4.619, 8.658, 12.57], [-12.971, -0.548, 12.57], [-7.656, -1.863, 12.57], [-5.631, 5.151, 12.57], [-13.984, -4.055, 12.57], [-6.644, 1.644, 12.57], [-12.149, -2.63, 12.606], [-4.809, 3.069, 12.606], [-13.161, -6.137, 12.606], [-5.821, -0.438, 12.606], [-2.784, 10.083, 12.606], [-11.136, 0.877, 12.606], [-6.834, -3.945, 12.606], [-3.796, 6.576, 12.606], [-10.124, 4.384, 12.606], [-5.315, 1.315, 10.721], [-11.642, -0.877, 10.721], [-6.327, -2.192, 10.721], [-12.655, -4.384, 10.721], [-9.618, 6.137, 10.721], [-4.303, 4.822, 10.721], [-15.945, 3.945, 10.721], [-10.63, 2.63, 10.721], [-3.29, 8.329, 10.721], [-10.82, -2.959, 10.727], [-3.48, 2.74, 10.727], [-11.832, -6.466, 10.727], [-4.492, -0.767, 10.727], [-15.122, 1.863, 10.727], [-9.808, 0.548, 10.727], [-7.783, 7.562, 10.727], [-2.468, 6.247, 10.727], [-8.795, 4.055, 10.727], [-14.3, -0.219, 10.721], [-6.96, 5.48, 10.721], [-1.645, 4.165, 10.721], [-7.972, 1.973, 10.721], [-2.658, 0.658, 10.721], [-13.288, 3.288, 10.721], [-8.985, -1.534, 10.721], [-5.948, 8.987, 10.721], [-9.997, -5.041, 10.721], [-7.466, 3.726, 8.841], [-13.794, 1.534, 8.841], [-8.479, 0.219, 8.841], [-14.806, -1.973, 8.841], [-9.491, -3.288, 8.841], [-6.454, 7.233, 8.841], [-2.151, 2.411, 8.841], [-12.781, 5.041, 8.841], [-3.164, -1.096, 8.841], [-12.971, -0.548, 8.872], [-5.631, 5.151, 8.872], [-13.984, -4.055, 8.872], [-6.644, 1.644, 8.872], [-1.329, 0.329, 8.872], [-11.959, 2.959, 8.872], [-7.656, -1.863, 8.872], [-4.619, 8.658, 8.872], [-10.946, 6.466, 8.872], [-2.784, 10.083, 8.841], [-6.834, -3.945, 8.841], [-3.796, 6.576, 8.841], [-10.124, 4.384, 8.841], [-4.809, 3.069, 8.841], [-13.161, -6.137, 8.841], [-11.136, 0.877, 8.841], [-5.821, -0.438, 8.841], [-12.149, -2.63, 8.841], [-9.618, 6.137, 7.047], [0.0, 0.0, 7.047], [-10.63, 2.63, 7.047], [-3.29, 8.329, 7.047], [-11.642, -0.877, 7.047], [-6.327, -2.192, 7.047], [-4.303, 4.822, 7.047], [-12.655, -4.384, 7.047], [-5.315, 1.315, 7.047], [-15.122, 1.863, 7.0], [-7.783, 7.562, 7.0], [-2.468, 6.247, 7.0], [-8.795, 4.055, 7.0], [-3.48, 2.74, 7.0], [-11.832, -6.466, 7.0], [-9.808, 0.548, 7.0], [-4.492, -0.767, 7.0], [-10.82, -2.959, 7.0], [-2.658, 0.658, 7.047], [-8.985, -1.534, 7.047], [-5.948, 8.987, 7.047], [-9.997, -5.041, 7.047], [-6.96, 5.48, 7.047], [-1.645, 4.165, 7.047], [-13.288, 3.288, 7.047], [-7.972, 1.973, 7.047], [-14.3, -0.219, 7.047]]}, "structure_after_dft": {"cell_A": [[-2.278, 11.836, 0.0], [-13.667, -7.891, 0.0], [0.0, 0.0, 28.746]], "symbols": ["I", "Pb", "I", "I", "Pb", "I", "I", "Pb", "I", "I", "Pb", "I", "I", "Pb", "I", "I", "Pb", "I", "I", "Pb", "I", "I", "Pb", "I", "I", "Pb", "I", "I", "Pb", "I", "Si", "Si", "Si", "Si", "Si", "Si", "Si", "Si", "Si", "Co", "Co", "Co", "Co", "Co", "Co", "Co", "Co", "Co", "Si", "Si", "Si", "Si", "Si", "Si", "Si", "Si", "Si", "Si", "Si", "Si", "Si", "Si", "Si", "Si", "Si", "Si", "Co", "Co", "Co", "Co", "Co", "Co", "Co", "Co", "Co", "Si", "Si", "Si", "Si", "Si", "Si", "Si", "Si", "Si", "Si", "Si", "Si", "Si", "Si", "Si", "Si", "Si", "Si", "Co", "Co", "Co", "Co", "Co", "Co", "Co", "Co", "Co", "Si", "Si", "Si", "Si", "Si", "Si", "Si", "Si", "Si", "Si", "Si", "Si", "Si", "Si", "Si", "Si", "Si", "Si", "Co", "Co", "Co", "Co", "Co", "Co", "Co", "Co", "Co", "Si", "Si", "Si", "Si", "Si", "Si", "Si", "Si", "Si", "Si", "Si", "Si", "Si", "Si", "Si", "Si", "Si", "Si", "Co", "Co", "Co", "Co", "Co", "Co", "Co", "Co", "Co", "Si", "Si", "Si", "Si", "Si", "Si", "Si", "Si", "Si"], "positions_A": [[-25.772, -4.681, 21.569], [-25.742, -2.089, 19.641], [-23.397, -3.496, 17.795], [-27.958, -0.818, 21.61], [-28.062, 1.853, 19.763], [-25.843, 0.603, 17.782], [-21.265, -4.806, 21.726], [-21.221, -2.182, 19.816], [-18.918, -3.5, 17.978], [-23.533, -0.818, 21.63], [-23.504, 1.793, 19.723], [-21.219, 0.376, 17.866], [-25.748, 3.122, 21.625], [-25.754, 5.76, 19.739], [-23.426, 4.462, 17.902], [-18.976, -0.859, 21.745], [-18.973, 1.76, 19.843], [-16.711, 0.466, 17.959], [-21.288, 3.054, 21.708], [-21.221, 5.728, 19.894], [-18.957, 4.406, 17.998], [-14.364, -0.712, 21.658], [-14.386, 1.866, 19.729], [-12.119, 0.533, 17.862], [-16.679, 3.107, 21.669], [-16.66, 5.772, 19.825], [-14.419, 4.561, 17.821], [-18.909, 7.068, 21.757], [-18.951, 9.695, 19.874], [-16.701, 8.403, 17.934], [-3.271, 8.365, 14.337], [-9.668, 6.195, 14.389], [-4.288, 4.858, 14.35], [-10.672, 2.658, 14.382], [-5.326, 1.351, 14.367], [-0.015, 0.028, 14.354], [-11.637, -0.859, 14.351], [-6.378, -2.138, 14.386], [-12.633, -4.364, 14.351], [-8.799, 4.064, 14.462], [-15.113, 1.873, 14.437], [-9.807, 0.548, 14.436], [-2.466, 6.249, 14.434], [-10.815, -2.968, 14.46], [-7.783, 7.575, 14.469], [-3.482, 2.736, 14.436], [-11.834, -6.483, 14.468], [-4.498, -0.771, 14.441], [-9.95, -5.102, 14.388], [-2.663, 0.623, 14.346], [-13.231, 3.232, 14.386], [-5.945, 8.961, 14.35], [-14.294, -0.252, 14.366], [-8.942, -1.562, 14.382], [-6.975, 5.458, 14.355], [-1.664, 4.128, 14.342], [-7.974, 1.954, 14.357], [-3.164, -1.096, 12.568], [-9.491, -3.288, 12.568], [-6.454, 7.233, 12.568], [-12.781, 5.041, 12.568], [-7.466, 3.726, 12.568], [-2.151, 2.411, 12.568], [-13.794, 1.534, 12.568], [-8.479, 0.219, 12.568], [-1.139, 5.918, 12.568], [-10.946, 6.466, 12.54], [-1.329, 0.329, 12.54], [-11.959, 2.959, 12.54], [-4.619, 8.658, 12.54], [-12.971, -0.548, 12.54], [-7.656, -1.863, 12.54], [-5.631, 5.151, 12.54], [-13.984, -4.055, 12.54], [-6.644, 1.644, 12.54], [-12.149, -2.63, 12.568], [-4.809, 3.069, 12.568], [-13.161, -6.137, 12.568], [-5.821, -0.438, 12.568], [-2.784, 10.083, 12.568], [-11.136, 0.877, 12.568], [-6.834, -3.945, 12.568], [-3.796, 6.576, 12.568], [-10.124, 4.384, 12.568], [-5.315, 1.315, 10.695], [-11.642, -0.877, 10.695], [-6.327, -2.192, 10.695], [-12.655, -4.384, 10.695], [-9.618, 6.137, 10.695], [-4.303, 4.822, 10.695], [-15.945, 3.945, 10.695], [-10.63, 2.63, 10.695], [-3.29, 8.329, 10.695], [-10.82, -2.959, 10.698], [-3.48, 2.74, 10.698], [-11.832, -6.466, 10.698], [-4.492, -0.767, 10.698], [-15.122, 1.863, 10.698], [-9.808, 0.548, 10.698], [-7.783, 7.562, 10.698], [-2.468, 6.247, 10.698], [-8.795, 4.055, 10.698], [-14.3, -0.219, 10.695], [-6.96, 5.48, 10.695], [-1.645, 4.165, 10.695], [-7.972, 1.973, 10.695], [-2.658, 0.658, 10.695], [-13.288, 3.288, 10.695], [-8.985, -1.534, 10.695], [-5.948, 8.987, 10.695], [-9.997, -5.041, 10.695], [-7.466, 3.726, 8.829], [-13.794, 1.534, 8.829], [-8.479, 0.219, 8.829], [-14.806, -1.973, 8.829], [-9.491, -3.288, 8.829], [-6.454, 7.233, 8.829], [-2.151, 2.411, 8.829], [-12.781, 5.041, 8.829], [-3.164, -1.096, 8.829], [-12.971, -0.548, 8.839], [-5.631, 5.151, 8.839], [-13.984, -4.055, 8.839], [-6.644, 1.644, 8.839], [-1.329, 0.329, 8.839], [-11.959, 2.959, 8.839], [-7.656, -1.863, 8.839], [-4.619, 8.658, 8.839], [-10.946, 6.466, 8.839], [-2.784, 10.083, 8.829], [-6.834, -3.945, 8.829], [-3.796, 6.576, 8.829], [-10.124, 4.384, 8.829], [-4.809, 3.069, 8.829], [-13.161, -6.137, 8.829], [-11.136, 0.877, 8.829], [-5.821, -0.438, 8.829], [-12.149, -2.63, 8.829], [-9.618, 6.137, 7.036], [0.0, 0.0, 7.036], [-10.63, 2.63, 7.036], [-3.29, 8.329, 7.036], [-11.642, -0.877, 7.036], [-6.327, -2.192, 7.036], [-4.303, 4.822, 7.036], [-12.655, -4.384, 7.036], [-5.315, 1.315, 7.036], [-15.122, 1.863, 6.955], [-7.783, 7.562, 6.955], [-2.468, 6.247, 6.955], [-8.795, 4.055, 6.955], [-3.48, 2.74, 6.955], [-11.832, -6.466, 6.955], [-9.808, 0.548, 6.955], [-4.492, -0.767, 6.955], [-10.82, -2.959, 6.955], [-2.658, 0.658, 7.036], [-8.985, -1.534, 7.036], [-5.948, 8.987, 7.036], [-9.997, -5.041, 7.036], [-6.96, 5.48, 7.036], [-1.645, 4.165, 7.036], [-13.288, 3.288, 7.036], [-7.972, 1.973, 7.036], [-14.3, -0.219, 7.036]]}}, {"contact_thickness": "6 planes", "contact_strains": [0.0373, -0.0332], "area_A2": 179.74, "weight": 0.5, "values": {"electron_barrier_eV": 0.371, "hole_barrier_eV": 2.083, "work_function_of_slab_underside_eV": 4.961, "vacuum_level_change_on_adding_sheet_eV": -0.329, "rigid_work_of_separation_J_per_m2": 0.257, "spacing_between_outer_planes_A": 3.491}, "largest_force_eV_per_A": 0.013, "structure_from_learned_potential": {"cell_A": [[-2.278, 11.836, 0.0], [-13.667, -7.891, 0.0], [0.0, 0.0, 30.614]], "symbols": ["I", "Pb", "I", "I", "Pb", "I", "I", "Pb", "I", "I", "Pb", "I", "I", "Pb", "I", "I", "Pb", "I", "I", "Pb", "I", "I", "Pb", "I", "I", "Pb", "I", "I", "Pb", "I", "Si", "Si", "Si", "Si", "Si", "Si", "Si", "Si", "Si", "Co", "Co", "Co", "Co", "Co", "Co", "Co", "Co", "Co", "Si", "Si", "Si", "Si", "Si", "Si", "Si", "Si", "Si", "Si", "Si", "Si", "Si", "Si", "Si", "Si", "Si", "Si", "Co", "Co", "Co", "Co", "Co", "Co", "Co", "Co", "Co", "Si", "Si", "Si", "Si", "Si", "Si", "Si", "Si", "Si", "Si", "Si", "Si", "Si", "Si", "Si", "Si", "Si", "Si", "Co", "Co", "Co", "Co", "Co", "Co", "Co", "Co", "Co", "Si", "Si", "Si", "Si", "Si", "Si", "Si", "Si", "Si", "Si", "Si", "Si", "Si", "Si", "Si", "Si", "Si", "Si", "Co", "Co", "Co", "Co", "Co", "Co", "Co", "Co", "Co", "Si", "Si", "Si", "Si", "Si", "Si", "Si", "Si", "Si", "Si", "Si", "Si", "Si", "Si", "Si", "Si", "Si", "Si", "Co", "Co", "Co", "Co", "Co", "Co", "Co", "Co", "Co", "Si", "Si", "Si", "Si", "Si", "Si", "Si", "Si", "Si", "Co", "Co", "Co", "Co", "Co", "Co", "Co", "Co", "Co", "Si", "Si", "Si", "Si", "Si", "Si", "Si", "Si", "Si", "Si", "Si", "Si", "Si", "Si", "Si", "Si", "Si", "Si"], "positions_A": [[-25.733, -4.594, 23.25], [-25.721, -2.048, 21.259], [-23.265, -3.542, 19.419], [-27.873, -0.813, 23.296], [-28.08, 1.925, 21.542], [-25.957, 0.696, 19.413], [-21.276, -4.804, 23.515], [-21.209, -2.199, 21.579], [-18.846, -3.512, 19.826], [-23.552, -0.826, 23.334], [-23.513, 1.78, 21.414], [-21.225, 0.295, 19.539], [-25.705, 3.142, 23.358], [-25.724, 5.775, 21.474], [-23.358, 4.448, 19.658], [-19.036, -0.845, 23.574], [-19.011, 1.748, 21.626], [-16.711, 0.432, 19.812], [-21.352, 2.991, 23.475], [-21.206, 5.72, 21.728], [-18.951, 4.405, 19.809], [-14.327, -0.604, 23.481], [-14.416, 1.931, 21.504], [-12.17, 0.61, 19.632], [-16.741, 3.114, 23.461], [-16.67, 5.796, 21.617], [-14.44, 4.666, 19.492], [-18.88, 7.043, 23.614], [-18.948, 9.72, 21.782], [-16.736, 8.456, 19.779], [-3.304, 8.375, 16.27], [-9.672, 6.212, 16.298], [-4.297, 4.86, 16.27], [-10.679, 2.654, 16.287], [-5.321, 1.351, 16.288], [-0.039, 0.021, 16.268], [-11.634, -0.857, 16.263], [-6.391, -2.124, 16.303], [-12.652, -4.366, 16.275], [-8.805, 4.075, 16.379], [-15.112, 1.872, 16.323], [-9.806, 0.55, 16.313], [-2.465, 6.255, 16.315], [-10.806, -2.976, 16.377], [-7.781, 7.589, 16.381], [-3.481, 2.738, 16.316], [-11.833, -6.493, 16.38], [-4.502, -0.772, 16.325], [-9.942, -5.115, 16.302], [-2.651, 0.622, 16.265], [-13.226, 3.221, 16.297], [-5.904, 8.966, 16.279], [-14.299, -0.248, 16.284], [-8.936, -1.554, 16.287], [-6.955, 5.463, 16.28], [-1.66, 4.132, 16.263], [-7.976, 1.955, 16.266], [-3.164, -1.096, 14.488], [-9.491, -3.288, 14.488], [-6.454, 7.233, 14.488], [-12.781, 5.041, 14.488], [-7.466, 3.726, 14.488], [-2.151, 2.411, 14.488], [-13.794, 1.534, 14.488], [-8.479, 0.219, 14.488], [-1.139, 5.918, 14.488], [-10.946, 6.466, 14.423], [-1.329, 0.329, 14.423], [-11.959, 2.959, 14.423], [-4.619, 8.658, 14.423], [-12.971, -0.548, 14.423], [-7.656, -1.863, 14.423], [-5.631, 5.151, 14.423], [-13.984, -4.055, 14.423], [-6.644, 1.644, 14.423], [-12.149, -2.63, 14.488], [-4.809, 3.069, 14.488], [-13.161, -6.137, 14.488], [-5.821, -0.438, 14.488], [-2.784, 10.083, 14.488], [-11.136, 0.877, 14.488], [-6.834, -3.945, 14.488], [-3.796, 6.576, 14.488], [-10.124, 4.384, 14.488], [-5.315, 1.315, 12.576], [-11.642, -0.877, 12.576], [-6.327, -2.192, 12.576], [-12.655, -4.384, 12.576], [-9.618, 6.137, 12.576], [-4.303, 4.822, 12.576], [-15.945, 3.945, 12.576], [-10.63, 2.63, 12.576], [-3.29, 8.329, 12.576], [-10.82, -2.959, 12.627], [-3.48, 2.74, 12.627], [-11.832, -6.466, 12.627], [-4.492, -0.767, 12.627], [-15.122, 1.863, 12.627], [-9.808, 0.548, 12.627], [-7.783, 7.562, 12.627], [-2.468, 6.247, 12.627], [-8.795, 4.055, 12.627], [-14.3, -0.219, 12.576], [-6.96, 5.48, 12.576], [-1.645, 4.165, 12.576], [-7.972, 1.973, 12.576], [-2.658, 0.658, 12.576], [-13.288, 3.288, 12.576], [-8.985, -1.534, 12.576], [-5.948, 8.987, 12.576], [-9.997, -5.041, 12.576], [-7.466, 3.726, 10.747], [-13.794, 1.534, 10.747], [-8.479, 0.219, 10.747], [-14.806, -1.973, 10.747], [-9.491, -3.288, 10.747], [-6.454, 7.233, 10.747], [-2.151, 2.411, 10.747], [-12.781, 5.041, 10.747], [-3.164, -1.096, 10.747], [-12.971, -0.548, 10.701], [-5.631, 5.151, 10.701], [-13.984, -4.055, 10.701], [-6.644, 1.644, 10.701], [-1.329, 0.329, 10.701], [-11.959, 2.959, 10.701], [-7.656, -1.863, 10.701], [-4.619, 8.658, 10.701], [-10.946, 6.466, 10.701], [-2.784, 10.083, 10.747], [-6.834, -3.945, 10.747], [-3.796, 6.576, 10.747], [-10.124, 4.384, 10.747], [-4.809, 3.069, 10.747], [-13.161, -6.137, 10.747], [-11.136, 0.877, 10.747], [-5.821, -0.438, 10.747], [-12.149, -2.63, 10.747], [-9.618, 6.137, 8.84], [0.0, 0.0, 8.84], [-10.63, 2.63, 8.84], [-3.29, 8.329, 8.84], [-11.642, -0.877, 8.84], [-6.327, -2.192, 8.84], [-4.303, 4.822, 8.84], [-12.655, -4.384, 8.84], [-5.315, 1.315, 8.84], [-15.122, 1.863, 8.888], [-7.783, 7.562, 8.888], [-2.468, 6.247, 8.888], [-8.795, 4.055, 8.888], [-3.48, 2.74, 8.888], [-11.832, -6.466, 8.888], [-9.808, 0.548, 8.888], [-4.492, -0.767, 8.888], [-10.82, -2.959, 8.888], [-2.658, 0.658, 8.84], [-8.985, -1.534, 8.84], [-5.948, 8.987, 8.84], [-9.997, -5.041, 8.84], [-6.96, 5.48, 8.84], [-1.645, 4.165, 8.84], [-13.288, 3.288, 8.84], [-7.972, 1.973, 8.84], [-14.3, -0.219, 8.84], [-1.329, 0.329, 7.0], [-7.656, -1.863, 7.0], [-4.619, 8.658, 7.0], [-10.946, 6.466, 7.0], [-5.631, 5.151, 7.0], [-13.984, -4.055, 7.0], [-11.959, 2.959, 7.0], [-6.644, 1.644, 7.0], [-12.971, -0.548, 7.0], [-4.809, 3.069, 7.055], [-11.136, 0.877, 7.055], [-5.821, -0.438, 7.055], [-12.149, -2.63, 7.055], [-6.834, -3.945, 7.055], [-3.796, 6.576, 7.055], [-13.161, -6.137, 7.055], [-10.124, 4.384, 7.055], [-2.784, 10.083, 7.055], [-9.491, -3.288, 7.055], [-2.151, 2.411, 7.055], [-12.781, 5.041, 7.055], [-3.164, -1.096, 7.055], [-13.794, 1.534, 7.055], [-8.479, 0.219, 7.055], [-6.454, 7.233, 7.055], [-1.139, 5.918, 7.055], [-7.466, 3.726, 7.055]]}, "structure_after_dft": {"cell_A": [[-2.278, 11.836, 0.0], [-13.667, -7.891, 0.0], [0.0, 0.0, 30.614]], "symbols": ["I", "Pb", "I", "I", "Pb", "I", "I", "Pb", "I", "I", "Pb", "I", "I", "Pb", "I", "I", "Pb", "I", "I", "Pb", "I", "I", "Pb", "I", "I", "Pb", "I", "I", "Pb", "I", "Si", "Si", "Si", "Si", "Si", "Si", "Si", "Si", "Si", "Co", "Co", "Co", "Co", "Co", "Co", "Co", "Co", "Co", "Si", "Si", "Si", "Si", "Si", "Si", "Si", "Si", "Si", "Si", "Si", "Si", "Si", "Si", "Si", "Si", "Si", "Si", "Co", "Co", "Co", "Co", "Co", "Co", "Co", "Co", "Co", "Si", "Si", "Si", "Si", "Si", "Si", "Si", "Si", "Si", "Si", "Si", "Si", "Si", "Si", "Si", "Si", "Si", "Si", "Co", "Co", "Co", "Co", "Co", "Co", "Co", "Co", "Co", "Si", "Si", "Si", "Si", "Si", "Si", "Si", "Si", "Si", "Si", "Si", "Si", "Si", "Si", "Si", "Si", "Si", "Si", "Co", "Co", "Co", "Co", "Co", "Co", "Co", "Co", "Co", "Si", "Si", "Si", "Si", "Si", "Si", "Si", "Si", "Si", "Si", "Si", "Si", "Si", "Si", "Si", "Si", "Si", "Si", "Co", "Co", "Co", "Co", "Co", "Co", "Co", "Co", "Co", "Si", "Si", "Si", "Si", "Si", "Si", "Si", "Si", "Si", "Co", "Co", "Co", "Co", "Co", "Co", "Co", "Co", "Co", "Si", "Si", "Si", "Si", "Si", "Si", "Si", "Si", "Si", "Si", "Si", "Si", "Si", "Si", "Si", "Si", "Si", "Si"], "positions_A": [[-25.782, -4.648, 23.423], [-25.747, -2.07, 21.481], [-23.387, -3.491, 19.653], [-27.955, -0.812, 23.464], [-28.067, 1.874, 21.638], [-25.874, 0.634, 19.63], [-21.269, -4.783, 23.601], [-21.223, -2.17, 21.679], [-18.912, -3.485, 19.848], [-23.544, -0.802, 23.478], [-23.514, 1.808, 21.572], [-21.231, 0.382, 19.718], [-25.742, 3.136, 23.494], [-25.756, 5.778, 21.613], [-23.429, 4.488, 19.773], [-18.986, -0.834, 23.61], [-18.983, 1.774, 21.696], [-16.713, 0.478, 19.823], [-21.301, 3.059, 23.562], [-21.225, 5.749, 21.767], [-18.972, 4.429, 19.862], [-14.37, -0.678, 23.529], [-14.393, 1.885, 21.589], [-12.118, 0.55, 19.738], [-16.695, 3.123, 23.523], [-16.666, 5.79, 21.681], [-14.427, 4.582, 19.669], [-18.904, 7.084, 23.627], [-18.954, 9.716, 21.749], [-16.706, 8.432, 19.809], [-3.271, 8.365, 16.205], [-9.675, 6.198, 16.262], [-4.283, 4.858, 16.216], [-10.668, 2.657, 16.249], [-5.319, 1.349, 16.231], [-0.004, 0.025, 16.219], [-11.636, -0.862, 16.221], [-6.373, -2.139, 16.25], [-12.632, -4.364, 16.219], [-8.799, 4.069, 16.337], [-15.116, 1.869, 16.309], [-9.808, 0.548, 16.309], [-2.466, 6.25, 16.306], [-10.815, -2.971, 16.337], [-7.784, 7.573, 16.344], [-3.482, 2.736, 16.307], [-11.832, -6.48, 16.343], [-4.497, -0.771, 16.312], [-9.942, -5.103, 16.261], [-2.67, 0.623, 16.211], [-13.239, 3.234, 16.25], [-5.948, 8.961, 16.22], [-14.295, -0.253, 16.235], [-8.946, -1.56, 16.248], [-6.976, 5.459, 16.221], [-1.67, 4.13, 16.209], [-7.982, 1.958, 16.221], [-3.164, -1.096, 14.448], [-9.491, -3.288, 14.448], [-6.454, 7.233, 14.448], [-12.781, 5.041, 14.448], [-7.466, 3.726, 14.448], [-2.151, 2.411, 14.448], [-13.794, 1.534, 14.448], [-8.479, 0.219, 14.448], [-1.139, 5.918, 14.448], [-10.946, 6.466, 14.412], [-1.329, 0.329, 14.412], [-11.959, 2.959, 14.412], [-4.619, 8.658, 14.412], [-12.971, -0.548, 14.412], [-7.656, -1.863, 14.412], [-5.631, 5.151, 14.412], [-13.984, -4.055, 14.412], [-6.644, 1.644, 14.412], [-12.149, -2.63, 14.448], [-4.809, 3.069, 14.448], [-13.161, -6.137, 14.448], [-5.821, -0.438, 14.448], [-2.784, 10.083, 14.448], [-11.136, 0.877, 14.448], [-6.834, -3.945, 14.448], [-3.796, 6.576, 14.448], [-10.124, 4.384, 14.448], [-5.315, 1.315, 12.56], [-11.642, -0.877, 12.56], [-6.327, -2.192, 12.56], [-12.655, -4.384, 12.56], [-9.618, 6.137, 12.56], [-4.303, 4.822, 12.56], [-15.945, 3.945, 12.56], [-10.63, 2.63, 12.56], [-3.29, 8.329, 12.56], [-10.82, -2.959, 12.58], [-3.48, 2.74, 12.58], [-11.832, -6.466, 12.58], [-4.492, -0.767, 12.58], [-15.122, 1.863, 12.58], [-9.808, 0.548, 12.58], [-7.783, 7.562, 12.58], [-2.468, 6.247, 12.58], [-8.795, 4.055, 12.58], [-14.3, -0.219, 12.56], [-6.96, 5.48, 12.56], [-1.645, 4.165, 12.56], [-7.972, 1.973, 12.56], [-2.658, 0.658, 12.56], [-13.288, 3.288, 12.56], [-8.985, -1.534, 12.56], [-5.948, 8.987, 12.56], [-9.997, -5.041, 12.56], [-7.466, 3.726, 10.724], [-13.794, 1.534, 10.724], [-8.479, 0.219, 10.724], [-14.806, -1.973, 10.724], [-9.491, -3.288, 10.724], [-6.454, 7.233, 10.724], [-2.151, 2.411, 10.724], [-12.781, 5.041, 10.724], [-3.164, -1.096, 10.724], [-12.971, -0.548, 10.704], [-5.631, 5.151, 10.704], [-13.984, -4.055, 10.704], [-6.644, 1.644, 10.704], [-1.329, 0.329, 10.704], [-11.959, 2.959, 10.704], [-7.656, -1.863, 10.704], [-4.619, 8.658, 10.704], [-10.946, 6.466, 10.704], [-2.784, 10.083, 10.724], [-6.834, -3.945, 10.724], [-3.796, 6.576, 10.724], [-10.124, 4.384, 10.724], [-4.809, 3.069, 10.724], [-13.161, -6.137, 10.724], [-11.136, 0.877, 10.724], [-5.821, -0.438, 10.724], [-12.149, -2.63, 10.724], [-9.618, 6.137, 8.841], [0.0, 0.0, 8.841], [-10.63, 2.63, 8.841], [-3.29, 8.329, 8.841], [-11.642, -0.877, 8.841], [-6.327, -2.192, 8.841], [-4.303, 4.822, 8.841], [-12.655, -4.384, 8.841], [-5.315, 1.315, 8.841], [-15.122, 1.863, 8.863], [-7.783, 7.562, 8.863], [-2.468, 6.247, 8.863], [-8.795, 4.055, 8.863], [-3.48, 2.74, 8.863], [-11.832, -6.466, 8.863], [-9.808, 0.548, 8.863], [-4.492, -0.767, 8.863], [-10.82, -2.959, 8.863], [-2.658, 0.658, 8.841], [-8.985, -1.534, 8.841], [-5.948, 8.987, 8.841], [-9.997, -5.041, 8.841], [-6.96, 5.48, 8.841], [-1.645, 4.165, 8.841], [-13.288, 3.288, 8.841], [-7.972, 1.973, 8.841], [-14.3, -0.219, 8.841], [-1.329, 0.329, 6.973], [-7.656, -1.863, 6.973], [-4.619, 8.658, 6.973], [-10.946, 6.466, 6.973], [-5.631, 5.151, 6.973], [-13.984, -4.055, 6.973], [-11.959, 2.959, 6.973], [-6.644, 1.644, 6.973], [-12.971, -0.548, 6.973], [-4.809, 3.069, 7.06], [-11.136, 0.877, 7.06], [-5.821, -0.438, 7.06], [-12.149, -2.63, 7.06], [-6.834, -3.945, 7.06], [-3.796, 6.576, 7.06], [-13.161, -6.137, 7.06], [-10.124, 4.384, 7.06], [-2.784, 10.083, 7.06], [-9.491, -3.288, 7.06], [-2.151, 2.411, 7.06], [-12.781, 5.041, 7.06], [-3.164, -1.096, 7.06], [-13.794, 1.534, 7.06], [-8.479, 0.219, 7.06], [-6.454, 7.233, 7.06], [-1.139, 5.918, 7.06], [-7.466, 3.726, 7.06]]}}], "run_times": ["starting structure from the learned potential PET-MAD, 2 runs (165 to 192 atoms): 145 to 186 s each on 16 vCPUs (AMD EPYC).", "r²SCAN+rVV10 relaxation in our DFT code, 2 runs (165 to 192 atoms): 1,018 to 1,115 s each on 60 vCPUs (AMD EPYC).", "r²SCAN+rVV10 single point in our DFT code, 2 runs (165 to 192 atoms): 262 to 294 s each on 60 vCPUs (AMD EPYC, Intel Xeon).", "r²SCAN+rVV10 single points on the whole and its two parts in our DFT code, 2 runs (165 to 192 atoms): 278 to 571 s each on 60 vCPUs (AMD EPYC, Intel Xeon).", "HSE06 run on the free sheet of PbI₂ for its spin–orbit shifts, without the coupling, started from r²SCAN, in our DFT code (3 atoms): 760 s on 16 vCPUs (Intel Xeon).", "HSE06 run on the free sheet of PbI₂ for its spin–orbit shifts, with the coupling, started from r²SCAN, in our DFT code (3 atoms): 3,174 s on 16 vCPUs (Intel Xeon)."]}